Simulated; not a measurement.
{"formula": "CaMoO4", "space_group": "I4_1/a", "property": "the gap, split-off energies, and Rashba and valley splittings of an insulator", "method": {"name": "a study of the band edges with spin–orbit coupling, starting from the crystal as relaxed in r²SCAN", "program": "dft", "settings": {"functional": "r2SCAN"}, "run_in": "r²SCAN with spin–orbit coupling", "as_run": ["The DFT code calculated the crystal again in r²SCAN with spin–orbit coupling, self-consistently and with no atom moved."], "in_general": "The DFT code finds the band edges self-consistently with spin–orbit coupling, on the ground state's structure. A Rashba or other linear coefficient is half the slope at which the spins' branches part, from where time reversal joins them. In r²SCAN, split-off energies lie typically 5% under the measurements in Carrier and Wei (arXiv:cond-mat/0403409). One giant Rashba splitting matches Sakano's photoemission (arXiv:1205.3005). The gaps are too narrow. The DFT code gives the levels and spins. Our own scripts take their differences and slopes, and take the crystal field out of a split-off energy by Hopfield's model."}, "notes": ["The DFT code calculated the crystal again in r²SCAN with spin–orbit coupling, self-consistently and with no atom moved.", "The crystal has an inversion, which with time reversal keeps every level twofold, so no band's spins are split."], "structure": {"origin_choice": 2, "cell": {"a": 5.226, "c": 11.383}, "sites": [["Ca", "4a", 0, 0.25, 0.125], ["Mo", "4b", 0, 0.25, 0.625], ["O", "16f", 0.1506, 0.0075, 0.7097]], "relaxed_in": "r²SCAN", "starting_structure": "a measured one from the Crystallography Open Database"}, "values": {"band_gap_with_spin–orbit_coupling_in_r²SCAN_in_eV": 3.8, "split-off_energy_of_the_valence_edge_in_r²SCAN_in_eV": null, "spin_splitting_at_the_valence_edge_in_r²SCAN_in_meV": 0, "linear_coefficient_of_the_valence_edge's_spin_splitting_in_r²SCAN_in_eV_Å": 0, "share_of_Rashba's_pattern_in_the_valence_edge's_spins_in_r²SCAN_in_%": 0, "share_of_the_valence_edge's_spins_on_one_axis_in_r²SCAN_in_%": null, "overall_share_of_the_valence_edge's_spins_on_one_axis_in_r²SCAN_in_%": null, "split-off_energy_of_the_conduction_edge_in_r²SCAN_in_eV": null, "spin_splitting_at_the_conduction_edge_in_r²SCAN_in_meV": 0, "linear_coefficient_of_the_conduction_edge's_spin_splitting_in_r²SCAN_in_eV_Å": 0, "share_of_Rashba's_pattern_in_the_conduction_edge's_spins_in_r²SCAN_in_%": 0, "share_of_the_conduction_edge's_spins_on_one_axis_in_r²SCAN_in_%": null, "overall_share_of_the_conduction_edge's_spins_on_one_axis_in_r²SCAN_in_%": null, "valley_splitting_of_the_valence_edge_in_r²SCAN_in_meV": 0}, "notes_on_the_results": {"notes": ["Band gap with the coupling: 3.80 eV, direct, at Γ, against 3.80 eV without it.", "Without the coupling, neither edge is a threefold level that lies clear of the other bands, so no split-off energy is given."]}, "run_times": {"this_calculation": ["r²SCAN+SOC single point with band energies (12 atoms, 75 k-points, with a search for the band edges over many further k-points): 29 s on 16 vCPUs (Intel Xeon)."]}}